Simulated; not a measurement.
{"formula": "TlRuBr6", "space_group": "C2/m", "property": "magnetic ground state among collinear orders", "method": {"name": "r²SCAN+rVV10", "program": "dft", "known_error": "On insulators without a U in our tests, it told rightly whether a magnet has a net moment or is an antiferromagnet in 124 of 135, missed measured ordered moments by 0.4 μB on average, and gave an order to 9 of 22 that really have none. Its competing phases and elements may have used any of our builds. Put on one zero, their energies agreed within 0.13 meV per atom in nine of ten, but about one magnetic run in fifty ended in another state."}, "notes": ["The moments are spins alone, and a site's is that within a sphere whose radius is about 0.4 of its atom's shortest bond. That holds only a third to three quarters of a 4d or 5d ion's spin.", "A label such as Br1 counts that element's sites, in the structure's order.", "The values with spin–orbit coupling rest on a further run, with no atom moved and the spins started along c. All the others leave it out.", "Without a U, the gap in r²SCAN+rVV10 of a compound with moments on an open d shell can be several times too narrow.", "The magnetic orders were compared without spin–orbit coupling, which is strong on Ru, and can change which is lowest."], "caution": "Some of these results are doubtful; see the notes after them.", "values": {"magnetic_order": "antiferromagnetic", "kind_of_order_is_decided_in_this_method": true, "net_moment_μB_per_formula_unit": 0.0, "site_moments_μB": {"Ru": [0.75, -0.75], "Br1": [0.05, -0.05]}, "with_spin_orbit": {"sizes_of_spin_moments_μB": {"Ru": 0.73}}, "without_it_on_the_same_k_points": {"sizes_of_spin_moments_μB": {"Ru": 0.75}}, "list_of_orders_from_another_structure_or_filling": [{"order": "the ground state's order (spins opposed in half of the Ru–Ru pairs at 6.40 Å, none at 6.67 Å and all at 6.71 Å)", "energy_meV_per_magnetic_atom": -37}, {"order": "spins opposed in half of the Ru–Ru pairs at 6.40 Å, all at 6.67 Å and all at 6.71 Å", "energy_meV_per_magnetic_atom": -30}, {"order": "spins opposed in half of the Ru–Ru pairs at 6.40 Å, half at 6.67 Å and all at 6.71 Å", "energy_meV_per_magnetic_atom": -28}, {"order": "spins opposed in none of the Ru–Ru pairs at 6.40 Å, all at 6.67 Å and none at 6.71 Å", "energy_meV_per_magnetic_atom": -24}, {"order": "spins opposed in all of the Ru–Ru pairs at 6.40 Å, none at 6.67 Å and none at 6.71 Å", "energy_meV_per_magnetic_atom": -3.6}, {"order": "parallel spins", "energy_meV_per_magnetic_atom": 0}]}, "structure": {"cell": {"a": 6.693, "b": 10.969, "c": 6.665, "beta": 109.34}, "sites": [["Tl", "2a", 0, 0, 0], ["Ru", "2d", 0, 0.5, 0.5], ["Br", "4i", 0.2665, 0, 0.722], ["Br", "8j", 0.2235, 0.3387, 0.7304]], "relaxed_in": "r²SCAN+rVV10", "starting_structure": "a calculated one from the Alexandria database"}, "ground_state": {"method": "r²SCAN+rVV10", "program": "dft", "energy_above_hull_meV_per_atom": 38}, "notes_on_the_results": {"notes": ["By their coarse meshes of k-points, the list's energies can be several meV off.", "Spins are opposed in half of the Ru–Ru pairs at 6.42 Å and in none at 6.67 Å. The spins form alternating (110) layers, 5.5 Å apart. With its spins parallel, the net moment is 1.00 μB per formula unit, which counts the spin outside the spheres too.", "This is the lowest state found from eight collinear starts. The list's distances and energies, per Ru, are from rougher runs with fewer k-points, on the structure to which parallel spins first relaxed. With the two compared states relaxed and with the full k-points, this state lies 4.2 meV per Ru below parallel spins. The list leaves out further states, from −1.9 up. In the list, the states at −3.6 and 0 are metals.", "Parallel spins gain 40 meV per Ru by a distortion that changes the crystal's symmetry, to which an opposed order led, and the comparison allows for that.", "In its magnetic order, a distortion strains the crystal by up to 0.7% and shifts atoms by up to 0.06 Å, which is averaged out in the structure that is given.", "The list is from before parallel spins gained 40 meV per Ru, so its differences hold much of that gain, and aren't couplings of the spins."]}}